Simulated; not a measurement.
{"formula": "CaLaNS", "space_group": "R3m", "property": "piezoelectric response", "method": {"name": "r²SCAN, from the Berry phases and stresses of strained cells, the Born charges and the vibrations at Γ, at 0 K", "program": "dft", "known_error": "In our tests of r²SCAN on three crystals like wurtzite, d₃₃ was 2 to 20% from the measured one, and a soft crystal's coefficients, or those whose electrons' and atoms' parts largely cancel, can be much further off."}, "notes": ["The coefficients are the independent ones of one domain, in Voigt's notation, with x along a and y in the plane of a and b. e is for a held strain, and d for a free crystal. Both change sign in the inverted crystal.", "The remaining notes are on the crystal's structure and ground state.", "The gap in r²SCAN is typically 20 to 30% too narrow, by our tests."], "values": {"largest_longitudinal_e_C_per_m2": 1.41, "largest_longitudinal_d_pC_per_N": 20.5, "largest_shear_d_pC_per_N": 38.6, "size_of_hydrostatic_d_pC_per_N": 4.5, "largest_longitudinal_g_mV_m_per_N": 84.0, "largest_thickness_coupling_k2_percent": 7.1, "largest_shear_thickness_coupling_k2_percent": 11.7, "largest_clamped_film_e31f_C_per_m2": 1.34, "largest_harvesting_figure_GPa": 8.0, "e_C_per_m2": {"e15": -1.01, "e22": 0.69, "e31": -0.47, "e33": -0.23}, "d_pC_per_N": {"d15": -26.5, "d22": 14.1, "d31": -2.2, "d33": -0.1}, "elastic_constants_GPa": {"C11": 136, "C12": 71.6, "C13": 49.4, "C33": 146, "C44": 46.9, "C14": -8.1}}, "structure": {"cell": {"a": 3.855, "c": 19.351}, "sites": [["Ca", "3a", 0, 0, 0], ["La", "3a", 0, 0, 0.4754], ["N", "3a", 0, 0, 0.7494], ["S", "3a", 0, 0, 0.2471]], "relaxed_in": "r²SCAN", "starting_structure": "a calculated one from the Alexandria database"}, "ground_state": {"method": "r²SCAN", "program": "dft", "energy_above_hull_meV_per_atom": 65, "magnetic_order": "none"}, "notes_on_the_results": {"notes": ["The longitudinal e is largest in size along (x, y, z) = (0.00, −0.87, 0.49), at −1.41 C/m². Of that, +0.33 comes from the electrons with the atoms held, and −1.74 from the atoms' shifts, to which the vibration at 206 cm⁻¹ (55% S, 29% Ca and 13% N, by kinetic energy) gives −1.09.", "A plate's most nearly longitudinal thickness vibration has a coupling k² of up to 7.1%, with the plate's normal along (x, y, z) = (0.00, −0.86, 0.51). Along it, the static permittivity with the cell held is 22.7, and the stiffness against stretching is 129 GPa. A shear thickness vibration's k² is up to 11.7%, with the normal along a. Its motion is along (x, y, z) = (0.00, 0.97, 0.26), with an e of 0.93 C/m² in size and a stiffness at zero field of 29.0 GPa. The static permittivity along that normal is 25.4.", "In a film that its substrate holds in the plane, the transverse coefficient e₃₁,f, which is the charge on its faces for a stretch in the plane, is up to 1.34 C/m² in size, with the film's normal along (x, y, z) = (0.00, −1.00, 0.07). With that normal, e₃₁,f is +1.34 C/m² for a stretch along (x, y, z) = (1.00, 0.00, 0.00), against +0.52 for one across that. Of the +1.34, −0.43 comes from the electrons with the atoms held, and +1.77 from the atoms' shifts, to which the vibration at 206 cm⁻¹ (55% S, 29% Ca and 13% N, by kinetic energy) gives +1.46. The harvesting figure e₃₁,f²/ε is up to 8.0 GPa, with the normal along (x, y, z) = (0.53, 0.67, 0.52), where e₃₁,f is 1.32 C/m² in size and the film's relative permittivity is 24.6.", "In size, the largest longitudinal d is 20.5 pC/N, along (x, y, z) = (0.00, −0.92, 0.39). The largest voltage coefficient g of a plate with electrodes on its faces, which is d over the free crystal's permittivity, both along its normal, is 84.0 mV m/N, along (x, y, z) = (0.00, −0.86, 0.50). The largest shear coefficient of any cut is 38.6 pC/N in size, with the field along a, and the shear in a plane that contains the field. The hydrostatic coefficient, which is the polarisation that an equal pressure on all sides gives, is 4.5 pC/N in size. For a field along the polar axis, in whichever sense gives the larger result, the least of the three principal strain coefficients is 0.1 pC/N. That is no further from zero than its error of 0.8 pC/N, so its sign isn't settled."]}, "run_times": {"this_property": ["r²SCAN DFPT Γ-point phonons, permittivity and Born charges with their ground state (4 atoms, 196 k-points, further k-points of its own for the field's response): 31 s on 4 vCPUs (Intel Xeon).", "r²SCAN single point with Berry-phase polarisation, 5 runs (4 atoms, 7×7×7 k-mesh): 9 to 14 s each on 4 vCPUs (Intel Xeon), summing to 61 s.", "Together these used 6.1 vCPU-minutes."]}}